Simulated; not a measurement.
{"formula": "NpNi2Ge2", "space_group": "I4/mmm", "property": "Bader charges", "method": {"name": "r²SCAN, with Bader's analysis of the density", "program": "our DFT code", "known_error": "In our tests on over 100 crystals, our DFT code's and VASP's mean charges of an element differed by 0.01 e in the median, and by about 0.3 e at most, in perchlorates, where our DFT code's match a calculation with all the electrons."}, "notes": ["A Bader charge is not an oxidation state: in a salt it's usually smaller, and in an alloy it also counts how the atoms share the space.", "Our own script averages the atoms' charges, and gives any maximum of the density on a bond between two like atoms of a non-metal or metalloid to those atoms.", "Electrons between the atoms, as in an electride, count as an atom's unless the density has a maximum there.", "The values leave out spin–orbit coupling.", "The remaining notes are on the crystal's structure and ground state.", "One compound that might be among its lowest competing phases, NpNi₅Ge₃ (structure by analogy, space group Pnma, with 36 atoms in its primitive cell), went uncalculated, so the energy above the hull may be too low.", "A partly filled 5f shell has several states in r²SCAN, and a calculation can end in one that is up to 0.1 eV per atom above the lowest, with another gap and another ranking of the magnetic orders. In our tests, r²SCAN's volumes for metals with moments on uranium, plutonium or americium ran from 6% too small to 15% too large.", "The ground state's moments on neptunium are the spins alone, without the orbital moments that spin–orbit coupling brings. The real moments on neptunium, and their order, may be quite different, and in many such metals they vanish.", "DFT can miss strong correlation in the 5f bands of neptunium, so the real states at the Fermi level may be quite different.", "r²SCAN can give a metal moments that are too large, or that the real one lacks, and can choose the wrong order."], "caution": "The crystal's structure or ground state is in some doubt; see the notes after the results.", "structure": {"cell": {"a": 4.042, "c": 9.882}, "sites": [["Np", "2a", 0, 0, 0], ["Ni", "4d", 0, 0.5, 0.25], ["Ge", "4e", 0, 0, 0.3711]], "relaxed_in": "r²SCAN", "starting_structure": "a calculated one from the Materials Project"}, "values": {"mean_charges_e": {"Np": 1.5, "Ni": -0.3, "Ge": -0.45}, "mean_basin_volumes_Å3": {"Np": 20.5, "Ni": 13.2, "Ge": 16.9}}, "ground_state": {"method": "r²SCAN", "program": "our DFT code", "energy_above_hull_meV_per_atom": 0, "magnetic_order": "antiferromagnetic", "kind_of_order_is_decided_in_this_method": false}, "notes_on_the_results": {"notes": ["The remaining notes are on the crystal's structure and ground state.", "Relaxing the crystal in its magnetic order failed or led to another order, so its structure is not its own minimum.", "Its orders lie further apart than couplings of spins could put them, mostly by their fillings of the 5f orbitals, so the order is in doubt."]}, "run_times": {"this_property": ["Our DFT code, r²SCAN single point with Bader charges (10 atoms, 576 k-points, spin-polarised): 29 min on 16 vCPUs (AMD EPYC)."]}}